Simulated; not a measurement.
{"formula": "SrHAt", "space_group": "P4/nmm", "property": "electric field gradients and quadrupole couplings", "method": {"name": "r²SCAN+rVV10", "program": "dft", "known_error": "In our tests on 74 crystals, 83 quadrupole couplings of various elements lay typically 10% from the measured ones, and within 25% four times in five, though small ones can be far off."}, "notes": ["The gradients are for atoms at rest. Vzz is the tensor's principal value of largest size. A coupling is the size of eQVzz/h, for the isotope's tabulated quadrupole moment Q (Stone, IAEA, INDC(NDS)-0833, 2021).", "Spin–orbit coupling is left out, which can move the gradients at and beside At. In our tests it moved some heavy elements' by next to nothing, and Bi's in Bi₂Se₃ by over half.", "We haven't compared a gradient at At with measurement, so the known error doesn't cover it.", "Our tests had no ²H.", "The remaining notes are on the crystal's structure and ground state.", "Nearly all the compounds of At from which the hull is built are copies of like elements' compounds, so a missing competing phase is likelier than usual.", "Spin–orbit coupling, left out unless a result names it, is strong in At. In our r²SCAN tests it raised four astatides' formation energies by 0.2 eV per At atom, lowered KAtF₄'s by as much, and narrowed the astatides' gaps by up to 0.9 eV.", "The gap in r²SCAN+rVV10 is typically 20 to 30% too narrow, by our tests.", "With spin–orbit coupling a gap in r²SCAN+rVV10 is usually too narrow, so it needn't be nearer the real one than the gap without."], "structure": {"origin_choice": 2, "cell": {"a": 4.338, "c": 8.863}, "sites": [["Sr", "2c", 0.25, 0.25, 0.1434], ["H", "2a", 0.75, 0.25, 0], ["At", "2c", 0.25, 0.25, 0.6717]], "relaxed_in": "r²SCAN+rVV10", "starting_structure": "a guess, made by putting other elements into another crystal's structure, with its cell estimated from like compounds, by learned potentials and a fit to DFT's volumes"}, "values": {"sites": {"Sr": {"Vzz_1e21_V_per_m2": 3.57, "asymmetry": 0.0, "isotope": "87Sr", "quadrupole_coupling_size_MHz": 26.3, "highest_NQR_line_MHz": 4.38}, "H": {"Vzz_1e21_V_per_m2": -0.066, "asymmetry": 0.0, "Vzz_axis": "along c", "isotope": "2H", "quadrupole_coupling_size_MHz": 0.0046, "highest_NQR_line_MHz": 0.0034}, "At": {"Vzz_1e21_V_per_m2": 0.092, "asymmetry": 0.0}}}, "ground_state": {"method": "r²SCAN+rVV10", "program": "dft", "energy_above_hull_meV_per_atom": 0, "magnetic_order": "none"}, "run_times": {"this_property": ["r²SCAN+rVV10 single point with electric field gradients (6 atoms, 216 k-points): 14 s on 4 vCPUs (Intel Xeon)."]}}